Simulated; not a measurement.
{"formula": "Li2CdSiO4", "space_group": "Pmn2_1", "property": "electronic permittivity and Born charges", "method": {"name": "HSE06 perturbation theory, with the ions held, on the structure from r²SCAN", "program": "dft", "known_error": "In our tests of HSE06 on 19 crystals without moments, the electronic permittivity was typically 2% from the measured one, and at worst 35% too low."}, "notes": ["The indices and the reflectance, at normal incidence, hold well below the gap and above the vibrations, and the polarisability is by Clausius and Mossotti's relation. A single permittivity is a mean over directions, and the single index and the reflectance follow from the mean electronic permittivity. The principal indices are listed lowest first, and the birefringence is their spread.", "Tensors have x along a and y in the plane of a and b, and a Born tensor is that of the atom at its site's listed position, with a row for each direction of the field. An element's sites are numbered in the structure's order.", "The structure's stability wasn't tested in HSE06.", "The remaining notes are on the crystal's structure and ground state.", "The gap in r²SCAN is typically 20 to 30% too narrow, by our tests."], "structure": {"cell": {"a": 6.505, "b": 5.323, "c": 5.043}, "sites": [["Li", "4b", 0.2495, 0.1703, 0], ["Cd", "2a", 0, 0.3226, 0.4962], ["Si", "2a", 0, 0.6871, 0.0071], ["O", "2a", 0, 0.3854, 0.9329], ["O", "2a", 0, 0.7112, 0.3305], ["O", "4b", 0.2024, 0.8272, 0.8831]], "relaxed_in": "r²SCAN", "starting_structure": "a calculated one from the Materials Cloud three-dimensional crystals database, as copied in the data set Massive Atomic Diversity"}, "values": {"electronic_permittivity": 2.93, "refractive_index": 1.71, "principal_refractive_indices": [1.675, 1.723, 1.739], "birefringence": 0.064, "reflectance_below_the_gap": 0.069, "electronic_polarisability_Å3_per_formula_unit": 8.17, "electronic_permittivity_tensor": [[3.02, 0, 0], [0, 2.8, 0], [0, 0, 2.97]], "born_charges_e": [{"site": "Li", "mean": 1.04, "tensor": [[0.98, 0.01, -0.01], [0.04, 1.11, 0.02], [-0.02, -0.05, 1.05]]}, {"site": "Cd", "mean": 2.24, "tensor": [[2.41, 0, 0], [0, 1.97, 0], [0, -0.14, 2.36]]}, {"site": "Si", "mean": 2.91, "tensor": [[3.23, 0, 0], [0, 2.59, -0.15], [0, 0.37, 2.91]]}, {"site": "O1", "mean": -1.81, "tensor": [[-1.45, 0, 0], [0, -1.97, -0.22], [0, -0.37, -2.01]]}, {"site": "O2", "mean": -1.8, "tensor": [[-1.43, 0, 0], [0, -1.65, 0.15], [0, 0, -2.3]]}, {"site": "O3", "mean": -1.82, "tensor": [[-2.35, -0.23, 0.21], [-0.16, -1.58, 0.18], [0.15, 0.08, -1.52]]}]}, "ground_state": {"method": "r²SCAN", "program": "dft", "energy_above_hull_meV_per_atom": 0, "magnetic_order": "none"}, "run_times": {"this_property": ["HSE06 single point (16 atoms, 3×3×3 k-mesh): 7 s on 16 vCPUs (AMD EPYC).", "HSE06 DFPT permittivity and Born charges with their ground state (16 atoms, 3×3×3 k-mesh, further k-points of its own for the field's response): 38 s on 16 vCPUs (Intel Xeon).", "Together these used 12 vCPU-minutes."]}}